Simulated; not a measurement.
{"formula": "NbBr5", "space_group": "P-1", "property": "the gap in a hybrid whose exact exchange follows the crystal's screening at every distance", "method": {"name": "a range-separated dielectric-dependent hybrid, starting from the crystal as relaxed in r²SCAN+rVV10", "program": "dft", "run_in": "DD-RSH-CAM with spin–orbit coupling", "in_general": "DD-RSH-CAM (Chen et al., 2018, Phys. Rev. Materials 2, 073803) has full exact exchange at short range, and at long range a share 1/ε∞, by r²SCAN. Elements beyond Ni bring spin–orbit coupling, except beside some lanthanides. Zero-point motion is omitted. On 37 semiconductors without O or Cu, at measured cells, its mean error was 0.16 eV, and plain HSE06's 0.22. Many oxides' gaps are 0.5 to 1 eV too wide. The DFT code gives the permittivity, the screening and the levels. Our own scripts fit the range, and find the band edges, taking levels between the k-mesh's points from a like hybrid of shorter range.", "caveats": ["Where a band edge is made of d levels whose shell isn't full, DD-RSH-CAM's gap can be far too wide: by 1 to 3 eV in the monoxides from MnO to NiO (Liu et al., 2020, J. Phys.: Condens. Matter 32, 015502). In our tests it is 0.7 eV too wide in TiO₂, whose shell is empty, and in LiCoO₂, whose cobalt has no moment, it is 6.5 eV where HSE06 gives 4.2."]}, "notes": ["Where a band edge is made of d levels whose shell isn't full, DD-RSH-CAM's gap can be far too wide: by 1 to 3 eV in the monoxides from MnO to NiO (Liu et al., 2020, J. Phys.: Condens. Matter 32, 015502). In our tests it is 0.7 eV too wide in TiO₂, whose shell is empty, and in LiCoO₂, whose cobalt has no moment, it is 6.5 eV where HSE06 gives 4.2."], "structure": {"cell": {"a": 6.485, "b": 7.067, "c": 9.614, "alpha": 108.93, "beta": 90.89, "gamma": 116.15}, "sites": [["Nb", "2i", 0.1073, 0.2225, 0.2236], ["Br", "2i", 0.0763, 0.8139, 0.5621], ["Br", "2i", 0.1236, 0.6156, 0.8516], ["Br", "2i", 0.2479, 0.1873, 0.9547], ["Br", "2i", 0.3105, 0.0051, 0.2484], ["Br", "2i", 0.4559, 0.5861, 0.3348]], "relaxed_in": "r²SCAN+rVV10", "starting_structure": "a measured one from the Crystallography Open Database"}, "values": {"band_gap_by_DD-RSH-CAM_in_eV": 3.06, "excess_of_the_least_direct_gap_over_the_band_gap_by_DD-RSH-CAM_in_eV": 0.09, "electronic_permittivity_by_r²SCAN": 4.9, "inverse_range_of_the_screening_in_Å⁻¹": 1.19}, "notes_on_the_results": {"notes": ["The DFT code calculated the crystal as relaxed in r²SCAN+rVV10, with no atom moved, and made its orbitals self-consistent in the dielectric-dependent hybrid DD-RSH-CAM. Here its share of exact exchange falls from 100% at short range to 20.4% at long range, and the rest is PBE's. The share is half way down when two electrons are 0.40 Å apart.", "The share at long range is the inverse of the electronic permittivity, which by perturbation theory in r²SCAN is 4.90, the mean of the principal values 4.61, 4.87 and 5.24.", "The inverse range, μ = 1.19 Å⁻¹, is fitted to the screening, as calculated at 1542 wavevectors in the random-phase approximation on r²SCAN's bands.", "Band gap in DD-RSH-CAM, with spin–orbit coupling: 3.06 eV, indirect, from Γ to a point near k = (0.28, 0.19, −0.35). The least direct gap is 3.15 eV, at Γ. Without the coupling the band gap is 3.19 eV. The change that the coupling makes was found on a coarser k-mesh. Here k is in the reciprocal axes of the conventional cell."]}, "run_times": {"this_calculation": ["r²SCAN DFPT permittivity and Born charges with their ground state (12 atoms, 48 k-points, further k-points of its own for the field's response): 23 s on 16 vCPUs (AMD EPYC).", "RPA@r²SCAN dielectric matrix at one q-point with its ground state (12 atoms, 4 k-points, 1,533 empty bands, 150 eV screening cutoff): 2.1 min on 16 vCPUs (Intel Xeon).", "DD-RSH-CAM single point (12 atoms, 32 k-points): 75 s on 32 vCPUs (Intel Xeon).", "DD-RSH-CAM single point (12 atoms, 12 k-points): 41 s on 16 vCPUs (AMD EPYC).", "DD-RSH-CAM's screened stand-in single point with band energies (12 atoms, 32 k-points, bands at 4 k-points): 4.2 min on 32 vCPUs (Intel Xeon).", "DD-RSH-CAM's screened stand-in single point with band energies (12 atoms, 12 k-points, bands at 10 k-points): 2.1 min on 16 vCPUs (AMD EPYC).", "r²SCAN+SOC single point with band energies (12 atoms, 18 k-points, with a search for the band edges over many further k-points): 10 s on 16 vCPUs (Intel Xeon).", "DD-RSH-CAM+SOC single point (12 atoms, 12 k-points): 3.6 min on 16 vCPUs (AMD EPYC).", "DD-RSH-CAM's screened stand-in+SOC single point with band energies (12 atoms, 12 k-points, bands at 4 k-points): 18 min on 16 vCPUs (Intel Xeon).", "Together these used 10 vCPU-hours."]}}